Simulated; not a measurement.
{"formula": "ScCoZn2", "space_group": "Cmcm", "property": "magnetic moments under pressure", "method": {"name": "r²SCAN, from cells of slightly less and more volume with the shape and atoms relaxed, at 0 K", "program": "dft", "known_error": "In our tests of r²SCAN on three strongly magnetic metals, the net moment's fall with pressure was within 12% of the measured one in two of them, but three times too small in YFe₂, and in 29 crystals whose d ln m/d ln V was 1 or more, another meta-GGA found no magnetic order in half, and typically differed by a factor of two in the rest."}, "notes": ["The remaining notes are on the crystal's structure and ground state.", "r²SCAN puts the magnetic metals Cr, Fe and Co too low in energy beside many of their compounds, so one that has been made can seem unstable, most of all where that element is among its competing phases.", "r²SCAN can give a metal moments that are too large, or that the real one lacks, and can choose the wrong order."], "caution": "Some of these results are doubtful; see the notes after them.", "structure": {"cell": {"a": 3.517, "b": 9.056, "c": 7.66}, "sites": [["Sc", "4c", 0, 0.0629, 0.25], ["Co", "4c", 0, 0.7787, 0.25], ["Zn", "8f", 0, 0.3544, 0.0426]], "relaxed_in": "r²SCAN", "starting_structure": "a calculated one from the Alexandria database"}, "values": {"log_moment_slope_with_log_volume": null, "hydrostatic_bulk_modulus_GPa": null}, "ground_state": {"method": "r²SCAN", "program": "dft", "energy_above_hull_meV_per_atom": 98, "magnetic_order": "antiferromagnetic"}, "notes_on_the_results": {"notes": ["Under pressure the cell's shape doesn't follow smoothly, so the numbers that follow may be far off, and don't count as results. With 2% less and more volume (steps of 0.02 in ln V), and the shape and atoms relaxed, in the same magnetic order, the pressure changes by +1.84 and −1.58 GPa, which is a bulk modulus of 85.5 GPa. Each 1% of volume changes a by 1.05%, b by 0.47% and c by −0.53%. The integral of the spin density's size, which is 0.38 μB per atom, changes by −5.86% when squeezed and by +6.21% when stretched, so d ln m/d ln V is 3.02."]}, "run_times": {"this_property": ["r²SCAN relaxation in a fixed cell, 8 runs (16 atoms, 360 k-points, spin-polarised): from 25 s (3 steps) to 66 s (4 steps) on 16 vCPUs, summing to 6.2 min."]}}